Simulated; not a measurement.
{"formula": "Hf2VIr3", "space_group": "R-3m", "property": "plasma frequency and Fermi velocity", "method": {"name": "r²SCAN", "program": "The DFT code and BoltzTraP2 26.3.1", "known_error": "In our tests on 28 metals, its plasma frequencies missed the measured ones by 13% in the median and were mostly too high, most of all in the magnets Fe and FeSn, at 1.7 and 2.6 times the measured."}, "notes": ["BoltzTraP2 interpolated the bands from 231 irreducible k-points. The sums over the Fermi surface are at 300 K, without spin–orbit coupling. The plasma frequency is Drude's, unscreened. All electrons are taken to have one mean free path λ, which isn't calculated. Correlations that make electrons heavier are left out."], "structure": {"cell": {"a": 5.335, "c": 11.905}, "sites": [["Hf", "6c", 0, 0, 0.3715], ["V", "3a", 0, 0, 0], ["Ir", "9d", 0.5, 0, 0.5]], "relaxed_in": "r²SCAN", "starting_structure": "a calculated one, made by putting other elements into a structure from the Materials Project or the Crystallography Open Database and relaxing it with the learned potential PET-OMat"}, "values": {"plasma_frequency_eV": 3.69, "rms_fermi_velocity_1e5_m_per_s": 3.35, "resistivity_times_mean_free_path_1e-16_ohm_m2": 12.8, "lowest_plasma_frequency_eV": 3.57, "highest_plasma_frequency_eV": 3.93, "resistivity_times_mean_free_path_along_best_axis_1e-16_ohm_m2": 11.9, "resistivity_times_mean_free_path_along_worst_axis_1e-16_ohm_m2": 13.4}, "ground_state": {"method": "r²SCAN", "program": "dft", "energy_above_hull_meV_per_atom": 37, "magnetic_order": "none"}, "notes_on_the_results": {"notes": ["The plasma frequency is 3.57 eV in the ab plane and 3.93 along c, with a root mean square of 3.69. On their own k-mesh, these sums have 0.76 states per eV and atom at the Fermi level.", "The resistivity times λ is 13.4 × 10⁻¹⁶ Ω m² in the ab plane and 11.9 along c, with a harmonic mean of 12.8."]}, "run_times": {"this_property": ["r²SCAN single point with band energies, 3 runs (6 atoms, 8×8×8 k-mesh): from 13 s (bands at 85 k-points) to 26 s (bands at 320 k-points) on 4 vCPUs (AMD EPYC), summing to 60 s.", "BoltzTraP2, band interpolation and Boltzmann transport, 2 runs (6 atoms, 4 bands): 5 s (85 irreducible k-points) and 5 s (231 irreducible k-points) on 4 vCPUs (AMD EPYC).", "Together these used 4.7 vCPU-minutes."]}}